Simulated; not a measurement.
{"formula": "SrGdCuSe2S", "space_group": "Cmcm", "property": "band gap", "method": {"name": "HSE06, without phonons or spin–orbit coupling", "program": "dft", "known_error": "In our tests on 80 compounds of Cu or Ag, HSE06 missed the measured gap by 0.35 eV on average, and was usually too narrow."}, "notes": ["HSE06 with spin–orbit coupling isn't set up here for magnets.", "Coordinates of k are in the reciprocal axes of the conventional cell.", "The remaining notes are on the crystal's structure and ground state.", "r²SCAN can choose the wrong magnetic order, or give one to a crystal that really has none."], "values": {"band_gap_eV": 1.9, "gap_type": "indirect", "valence_top_at": "Γ", "conduction_bottom_at": "zone-boundary point k = (0, 1, 0)", "least_direct_gap_eV": 2.28, "least_direct_gap_at": "zone-boundary point k = (0, 1, 0)", "band_gap_with_spin_orbit_eV": null}, "structure": {"cell": {"a": 4.062, "b": 13.406, "c": 10.414}, "sites": [["Sr", "4c", 0, 0.2616, 0.25], ["Gd", "4a", 0, 0, 0], ["Cu", "4c", 0, 0.5255, 0.25], ["Se", "8f", 0, 0.3577, 0.5685], ["S", "4c", 0, 0.9292, 0.25]], "relaxed_in": "r²SCAN", "starting_structure": "a calculated one from the Open Quantum Materials Database"}, "ground_state": {"method": "r²SCAN", "program": "dft", "energy_above_hull_meV_per_atom": 0, "band_gap_eV": 1.36, "magnetic_order": "antiferromagnetic"}, "run_times": {"this_property": ["HSE06 single point with band energies (12 atoms, 24 k-points, bands at 3 k-points, spin-polarised): 86 s on 16 vCPUs (Intel Xeon)."]}}